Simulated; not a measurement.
{"formula": "Ba3ScNb2O9", "space_group": "P-3m1", "property": "Bader charges", "method": {"name": "r²SCAN, with Bader's analysis of the density", "program": "our DFT code", "known_error": "In our tests on over 100 crystals, our DFT code's and VASP's mean charges of an element differed by 0.01 e in the median, and by about 0.3 e at most, in perchlorates, where our DFT code's match a calculation with all the electrons."}, "notes": ["A Bader charge is not an oxidation state: in a salt it's usually smaller, and in an alloy it also counts how the atoms share the space.", "Our own script averages the atoms' charges, and gives any maximum of the density on a bond between two like atoms of a non-metal or metalloid to those atoms.", "Electrons between the atoms, as in an electride, count as an atom's unless the density has a maximum there."], "caution": "The crystal's structure or ground state is in some doubt; see the notes after the results.", "values": {"mean_charges_e": {"Ba": 1.57, "Sc": 2.05, "Nb": 2.67, "O": -1.35}, "mean_basin_volumes_Å3": {"Ba": 21.6, "Sc": 8.4, "Nb": 9.3, "O": 13.0}}, "structure": {"cell": {"a": 5.818, "c": 7.125}, "sites": [["Ba", "1a", 0, 0, 0], ["Ba", "2d", "1/3", "2/3", 0.3354], ["Sc", "1b", 0, 0, 0.5], ["Nb", "2d", "1/3", "2/3", 0.8304], ["O", "3e", 0.5, 0, 0], ["O", "6i", 0.1709, 0.8291, 0.6731]], "relaxed_in": "r²SCAN", "starting_structure": "a calculated one from the Alexandria database"}, "ground_state": {"method": "r²SCAN", "program": "our DFT code", "energy_above_hull_meV_per_atom": 6, "magnetic_order": "none", "kind_of_order_is_decided_in_this_method": false}, "notes_on_the_results": {"notes": ["The remaining notes are on the crystal's structure and ground state.", "The magnetic order is undecided, since the lowest states are too close to rank with confidence.", "The ground state's Fermi level lies about 0.4 eV above a gap of about 3.0 eV, with 1 electron between them for every 15 atoms."]}, "run_times": {"this_property": ["Our DFT code, r²SCAN single point with Bader charges (15 atoms, 525 k-points): 10 s on 16 vCPUs (AMD EPYC)."]}}